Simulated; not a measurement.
{"formula": "KCo2ScF8", "space_group": "C2/m", "property": "magnetic ground state among collinear orders", "method": {"name": "r²SCAN+U (U = 2.3 eV on Co)", "program": "dft", "known_error": "On oxides and halides with a U in our tests, it told rightly whether a magnet has a net moment or is an antiferromagnet in 158 of 184, missed measured ordered moments by 0.3 μB on average, and gave an order to 10 of 11 that really have none. Its competing phases and elements may have used any of our builds. Put on one zero, their energies agreed within 0.13 meV per atom in nine of ten, but about one magnetic run in fifty ended in another state."}, "notes": ["The moments are spins alone, and a site's is that within a sphere whose radius is about 0.4 of its atom's shortest bond.", "A label such as F1 counts that element's sites, in the structure's order.", "In our tests on five chlorides and bromides, the gap in r²SCAN with a U was up to 1.5 eV too narrow. We have tested no fluoride, whose gap may be several eV too narrow."], "caution": "Some of these results are doubtful; see the notes after them.", "values": {"magnetic_order": "antiferromagnetic", "kind_of_order_is_decided_in_this_method": true, "net_moment_μB_per_formula_unit": 0.0, "site_moments_μB": {"Co": [2.6, -2.6], "F1": [0.03, -0.03]}, "list_of_orders": [{"order": "spins opposed in all of the Co–Co pairs at 3.22 Å, none at 4.15 Å and half at 5.03 Å", "energy_meV_per_magnetic_atom": -1.3}, {"order": "spins opposed in all of the Co–Co pairs at 3.22 Å, all at 4.15 Å and all at 5.03 Å", "energy_meV_per_magnetic_atom": -1.2}, {"order": "the ground state's order (spins opposed in all of the Co–Co pairs at 3.22 Å, all at 4.15 Å and none at 5.03 Å)", "energy_meV_per_magnetic_atom": -1.2}, {"order": "spins opposed in all of the Co–Co pairs at 3.22 Å, none at 4.15 Å and none at 5.03 Å", "energy_meV_per_magnetic_atom": -1.1}, {"order": "parallel spins", "energy_meV_per_magnetic_atom": 0}]}, "structure": {"cell": {"a": 7.713, "b": 6.47, "c": 7.21, "beta": 101.93}, "sites": [["K", "2a", 0, 0, 0], ["Co", "4i", 0.4506, 0, 0.772], ["Sc", "2c", 0, 0, 0.5], ["F", "4i", 0.2649, 0, 0.5377], ["F", "4i", 0.3386, 0, -0.0049], ["F", "8j", 0.0221, 0.2177, 0.7064]], "relaxed_in": "r²SCAN+U (U = 2.3 eV on Co)", "starting_structure": "a calculated one from the Alexandria database"}, "ground_state": {"method": "r²SCAN+U", "program": "dft", "energy_above_hull_meV_per_atom": 96}, "notes_on_the_results": {"notes": ["By their coarse meshes of k-points, the list's energies can be several meV off.", "Spins are opposed in all of the Co–Co pairs at 3.22 Å and in all at 4.15 Å. The spins form alternating (001) layers, 3.2 to 3.8 Å apart.", "This is the lowest state found from 13 collinear starts. The list's distances and energies, per Co, are from rougher runs with fewer k-points, on the structure relaxed from parallel spins. With the full k-points, and relaxed only where that promised a gain, this state lies 1.2 meV per Co below parallel spins. Relaxing this order promised next to no gain, so its structure is the one to which the parallel start relaxed. The list leaves out further states, from −1.0 up.", "The electrons with a U may settle in several states, and this is the lowest that a search found in this cell."]}}